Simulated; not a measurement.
{"formula": "Mg30AlVO32", "space_group": "P4/mmm", "property": "magnetic ground state among collinear orders", "method": {"name": "r²SCAN+U (U = 1 eV on V)", "program": "dft", "known_error": "On oxides and halides with a U in our tests, it told rightly whether a magnet has a net moment or is an antiferromagnet in 158 of 184, missed measured ordered moments by 0.3 μB on average, and gave an order to 10 of 11 that really have none. Its competing phases and elements may have used any of our builds. Put on one zero, their energies agreed within 0.13 meV per atom in nine of ten, but about one magnetic run in fifty ended in another state."}, "notes": ["The moments are spins alone, and a site's is that within a sphere whose radius is about 0.4 of its atom's shortest bond.", "A label such as O2 counts that element's sites, in the structure's order.", "In our tests on oxides, the gap in r²SCAN with a U missed measured ones by 0.5 eV on average, and was about as often too wide as too narrow."], "caution": "Some of these results are doubtful; see the notes after them.", "structure": {"cell": {"a": 8.39, "c": 8.509}, "sites": [["Mg", "1a", 0, 0, 0], ["Mg", "1b", 0, 0, 0.5], ["Mg", "2e", 0, 0.5, 0.5], ["Mg", "2f", 0, 0.5, 0], ["Mg", "4j", 0.2495, 0.2495, 0], ["Mg", "4k", 0.2504, 0.2504, 0.5], ["Mg", "8s", 0.2502, 0, 0.2506], ["Mg", "8t", 0.2512, 0.5, 0.2508], ["Al", "1c", 0.5, 0.5, 0], ["V", "1d", 0.5, 0.5, 0.5], ["O", "2g", 0, 0, 0.249], ["O", "2h", 0.5, 0.5, 0.2116], ["O", "4i", 0, 0.5, 0.247], ["O", "4l", 0.2511, 0, 0], ["O", "4m", 0.2493, 0, 0.5], ["O", "4n", 0.2577, 0.5, 0], ["O", "4o", 0.2424, 0.5, 0.5], ["O", "8r", 0.2502, 0.2502, 0.2495]], "relaxed_in": "r²SCAN+U (U = 1 eV on V)", "starting_structure": "a calculated one from the Materials Project"}, "values": {"magnetic_order": "antiferromagnetic", "kind_of_order_is_decided_in_this_method": true, "net_moment_μB_per_formula_unit": 0.0, "site_moments_μB": {"V": [2.56, -2.56], "O2": [0.05, -0.05]}, "list_of_orders": [{"order": "the ground state's order (spins opposed in all of the V–V pairs at 8.39 Å and all at 8.51 Å)", "energy_meV_per_magnetic_atom": -8.0}, {"order": "spins opposed in half of the V–V pairs at 8.39 Å and all at 8.51 Å", "energy_meV_per_magnetic_atom": -7.6}, {"order": "spins opposed in none of the V–V pairs at 8.39 Å and all at 8.51 Å", "energy_meV_per_magnetic_atom": -7.3}, {"order": "spins opposed in all of the V–V pairs at 8.39 Å and none at 8.51 Å", "energy_meV_per_magnetic_atom": -1.7}, {"order": "parallel spins", "energy_meV_per_magnetic_atom": 0}]}, "ground_state": {"method": "r²SCAN+U", "program": "dft", "energy_above_hull_meV_per_atom": 54}, "notes_on_the_results": {"notes": ["By their coarse meshes of k-points, the list's energies can be several meV off.", "The lowest calculated mixture of competing phases rests on the fitted energy of V, with which that metal's compounds are usually off by 0.1 eV for each of its atoms, and seldom by over 0.3. Alloys and other metal-rich compounds of V are left out in r²SCAN+U, and one of them might lower the mixture.", "Spins are opposed in all of the V–V pairs at 8.39 Å and in all at 8.51 Å. The spins form alternating (111) layers, 4.9 Å apart. With its spins parallel, the net moment is 3.97 μB per formula unit, which counts the spin outside the spheres too.", "This is the lowest state found from seven collinear starts. The list's distances and energies, per V, are from rougher runs with fewer k-points, on the structure relaxed from parallel spins. With the full k-points, and relaxed only where that promised a gain, this state lies 11.8 meV per V below parallel spins. Relaxing this order promised next to no gain, so its structure is the one to which the parallel start relaxed. The list leaves out further states, from −0.4 up. In the list, the state at 0 is a metal.", "The electrons with a U may settle in several states, and this is the lowest that a search found in this cell."]}}